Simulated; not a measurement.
{"material": "amorphous SiO₂/largely crystalline HfO₂ with an oxide layer of 75% Eu and 25% Rb", "family": "dipole layers between amorphous silica and largely crystalline hafnia", "design": {"dopant": "Rb", "codopant": "Eu", "share": 75}, "added_cations_1e14_per_cm2": {"Eu": 5.44, "Rb": 1.81}, "method": "Learned potentials made this structure. NEP89 quenched the two films, and PET-MAD relaxed them, and then, with every mass set to 25 u, melted the middle of the stack at 5000 K, held it at 3200 K for 4.5 ps, cooled it to 1400 K in 9 ps and then to 100 K, and relaxed it. r²SCAN in VASP at 420 eV (PAW, Γ point, dipole correction) then relaxed it for up to 12 steps, towards 0.12 eV/Å. Atoms tagged 0 stayed where the potentials put them, and those tagged 2 moved as one body. A threshold shift is the vacuum step of a blank, which is the same stack with a layer of HfO₂, less this stack's. The learned potential is poor for open 4f shells, so it melted Y in place of Eu, and only the DFT relaxation tells the two apart. There Eu is trivalent, with its 4f electrons held in the core, so their levels are left out of the gap. Our DFT code has no PAW file of Eu, Gd or Yb with 4f in the core, so VASP calculated these cells. The undoped ones are our DFT code's.", "check_against_measurements": "This method missed its check: for six elements, differences between mean shifts were 0.32 V off, where 0.25 was allowed and predicting no change gives 0.44. That supports a large change's direction, and not its size. The other quantities are unchecked. No measured shift was compared for Eu. No measured shift was compared for Rb.", "limits": "There is no silicon channel, gate metal or fixed charge, and the layer was put at the interface by hand. The potentials have no explicit long-range electrostatics. PET-MAD's energies favour large dipoles more than r²SCAN's do, so it probably exaggerates differences between layers. The slab's free faces can set its gap. The melt's height is fixed by an assumed volume for each oxide, which the added thickness mostly repeats.", "note": "This is one small glass. Its step scatters from glass to glass by 0.6 to 1.2 V, depending on the layer, so only the mean of many is a prediction. A state's shares are of its weight inside VASP's PAW spheres, and another division would give other shares.", "zero_of_the_shifts": "The blank only adds HfO₂ to HfO₂, which should shift nothing, yet its vacuum step lies 0.26 ± 0.05 V from that of the stack with no layer, for an unknown cause. So the zero of these shifts is unsure by about that much, and those from the blank were mostly more negative than the measured ones.", "threshold_shift_of_all_cells_V": {"mean": -0.809, "standard_error": 0.083, "cells": 127, "mean_from_the_stack_with_no_layer": -0.547}, "r2SCAN": {"vacuum_step_hafnia_less_silica_eV": -1.138, "slab_gap_eV": 3.549, "highest_filled_state_shares": {"O": 0.97, "Si": 0.01, "Hf": 0.0, "Eu": 0.01, "Rb": 0.0}, "lowest_empty_state_shares": {"O": 0.15, "Si": 0.0, "Hf": 0.85, "Eu": 0.0, "Rb": 0.0}, "threshold_shift_V": -0.489, "largest_force_left_eV_per_angstrom": 0.135, "dopants": {"Eu": {"effective_coordination_number": 5.13, "oxygen_bond_angstrom": 2.283, "share_of_its_oxygens_on_Si": 0.52, "share_of_its_oxygens_on_Hf": 0.59}, "Rb": {"effective_coordination_number": 7.13, "oxygen_bond_angstrom": 2.977, "share_of_its_oxygens_on_Si": 0.78, "share_of_its_oxygens_on_Hf": 0.39}}, "Si_O_Si_bridges": 39, "oxygens_on_one_Si": 18, "O_O_bonds": 0}, "structure_from_the_learned_potentials": {"cell_angstrom": [10.5, 10.5, 29.0], "elements": "O O O Si O Si Si Si O O O O O O Si O Si Si O O O O O O Si O Si O O Si Si Si O Si O O O Si Si O O O O O O O O Si O O O Si O Si O O O O O O Si O Si O Si O Si O Si O Si O O O O O O O Hf O O O O O O Hf Hf Hf O Hf O Hf O O Hf O O O O O O O O O O Hf O O Hf O O O O Hf O Hf Hf O O O O Hf O Hf O O Hf O O O Hf Hf O O Hf Hf Hf Hf O Hf Hf O O Hf Eu Eu O Eu Eu Rb O O O O O O O Rb O Eu O Eu", "tags": "101000111111111001111000110001010101111100111011101011100000001001110000112112112122122211111222121211211222112211112222212112211111212222212221111111111111111111", "positions_angstrom": [[5.298, 7.721, 11.316], [4.009, 0.845, 5.635], [9.786, 0.475, 11.182], [4.506, 9.771, 5.75], [3.148, 3.468, 6.102], [2.521, 4.906, 6.699], [3.344, 4.987, 9.645], [9.434, 2.913, 9.139], [7.006, 8.368, 14.248], [9.926, 6.115, 10.634], [1.578, 2.26, 11.943], [8.001, 1.001, 19.069], [2.186, 5.929, 10.218], [9.498, 7.855, 14.854], [5.78, 1.425, 12.175], [4.399, 2.02, 7.995], [7.486, 9.611, 5.941], [4.573, 1.132, 9.432], [2.999, 3.52, 10.141], [2.988, 1.052, 10.017], [8.903, 10.064, 13.53], [7.993, 0.663, 5.8], [10.472, 0.589, 6.184], [8.596, 8.468, 5.527], [8.523, 8.496, 13.755], [7.292, 6.216, 10.497], [9.773, 7.464, 6.083], [3.448, 8.718, 5.039], [9.188, 4.302, 8.212], [1.922, 2.323, 10.354], [3.411, 1.947, 6.698], [8.66, 7.126, 10.825], [0.634, 7.739, 5.193], [9.056, 0.817, 12.491], [2.069, 1.305, 7.356], [3.368, 7.581, 13.716], [0.656, 5.914, 18.175], [9.44, 7.738, 19.249], [0.936, 6.716, 10.842], [8.535, 3.154, 10.421], [2.666, 6.396, 5.991], [0.243, 10.16, 8.58], [8.817, 8.358, 9.764], [7.463, 1.533, 12.525], [9.932, 1.943, 13.495], [9.349, 5.873, 6.01], [8.593, 7.711, 12.306], [3.003, 8.098, 15.224], [0.894, 8.139, 10.036], [8.902, 1.745, 8.078], [5.429, 10.191, 9.409], [9.834, 4.478, 6.724], [4.877, 5.341, 10.18], [0.988, 2.626, 13.434], [0.564, 2.634, 9.495], [1.863, 9.152, 6.879], [10.144, 7.732, 7.66], [6.03, 9.548, 5.168], [9.42, 3.087, 5.918], [0.948, 4.583, 6.873], [9.185, 1.55, 6.478], [3.348, 5.159, 8.056], [5.735, 6.75, 10.174], [7.209, 9.273, 7.504], [2.166, 7.961, 5.764], [5.24, 2.732, 12.952], [10.242, 8.668, 8.998], [5.069, 0.077, 12.548], [1.078, 0.036, 7.24], [4.611, 9.432, 7.348], [5.838, 8.989, 8.302], [5.655, 7.423, 8.691], [2.875, 3.991, 19.675], [7.83, 0.989, 16.192], [1.497, 4.317, 23.909], [0.789, 4.208, 13.703], [5.646, 7.884, 20.145], [3.936, 0.808, 23.959], [9.304, 1.439, 17.496], [8.727, 6.402, 18.568], [1.532, 2.57, 21.952], [3.325, 6.067, 18.327], [1.496, 0.817, 23.905], [6.749, 7.811, 23.91], [2.193, 9.188, 17.729], [5.374, 4.311, 22.436], [0.125, 4.313, 22.433], [8.042, 6.06, 23.533], [0.353, 4.346, 20.281], [6.838, 2.585, 19.893], [4.352, 0.935, 15.757], [1.879, 6.012, 19.74], [5.818, 9.866, 18.035], [3.939, 4.31, 23.96], [5.373, 0.809, 22.437], [9.186, 0.812, 23.961], [4.356, 8.122, 16.059], [1.534, 9.561, 21.951], [0.142, 0.382, 16.558], [9.189, 4.312, 23.959], [1.841, 6.944, 15.593], [0.199, 7.604, 20.285], [9.505, 2.564, 22.143], [0.34, 2.657, 18.291], [0.364, 0.734, 20.346], [8.04, 9.559, 23.535], [9.51, 9.565, 22.146], [4.257, 2.559, 22.146], [6.746, 9.723, 19.795], [2.532, 0.871, 18.988], [6.784, 6.062, 21.95], [9.508, 6.062, 22.14], [10.028, 8.95, 18.353], [4.358, 4.348, 18.326], [5.867, 5.862, 18.157], [9.812, 4.491, 18.471], [8.039, 2.562, 23.536], [4.258, 9.558, 22.143], [6.785, 9.556, 21.952], [6.748, 4.314, 23.906], [1.498, 7.81, 23.903], [4.154, 2.971, 14.809], [1.534, 6.058, 21.947], [1.991, 5.812, 13.908], [8.109, 4.17, 19.6], [4.259, 6.059, 22.143], [0.122, 0.815, 22.436], [5.727, 0.849, 20.406], [5.682, 2.592, 18.267], [5.631, 4.346, 20.278], [1.465, 9.553, 19.576], [1.566, 2.395, 19.853], [9.19, 7.81, 23.956], [8.106, 8.175, 20.034], [0.125, 7.811, 22.431], [5.377, 7.809, 22.436], [2.789, 6.059, 23.532], [2.788, 2.561, 23.534], [3.938, 7.809, 23.96], [6.934, 6.067, 19.766], [2.79, 9.558, 23.534], [6.782, 2.56, 21.953], [6.745, 0.81, 23.906], [5.954, 1.164, 16.861], [4.214, 8.038, 18.268], [0.36, 8.614, 16.298], [8.963, 3.394, 16.837], [6.974, 3.998, 11.524], [2.328, 0.746, 16.579], [1.723, 9.835, 12.198], [1.209, 6.862, 12.398], [2.131, 9.473, 15.138], [5.536, 1.898, 10.572], [2.1, 2.064, 14.51], [7.69, 4.456, 13.382], [6.052, 2.897, 15.575], [3.588, 4.721, 14.055], [7.071, 6.126, 15.72], [2.677, 7.966, 19.964], [8.056, 2.912, 14.725], [3.586, 3.49, 16.714], [5.222, 8.598, 13.213]]}, "structure_after_r2SCAN": {"cell_angstrom": [10.5, 10.5, 29.0], "elements": "O O O Si O Si Si Si O O O O O O Si O Si Si O O O O O O Si O Si O O Si Si Si O Si O O O Si Si O O O O O O O O Si O O O Si O Si O O O O O O Si O Si O Si O Si O Si O Si O O O O O O O Hf O O O O O O Hf Hf Hf O Hf O Hf O O Hf O O O O O O O O O O Hf O O Hf O O O O Hf O Hf Hf O O O O Hf O Hf O O Hf O O O Hf Hf O O Hf Hf Hf Hf O Hf Hf O O Hf Eu Eu O Eu Eu Rb O O O O O O O Rb O Eu O Eu", "tags": "101000111111111001111000110001010101111100111011101011100000001001110000112112112122122211111222121211211222112211112222212112211111212222212221111111111111111111", "positions_angstrom": [[5.274, 7.679, 11.344], [4.009, 0.845, 5.635], [9.676, 0.348, 11.134], [4.506, 9.771, 5.75], [3.148, 3.468, 6.102], [2.521, 4.906, 6.699], [3.301, 4.99, 9.643], [9.426, 2.91, 9.132], [6.934, 8.256, 14.198], [9.859, 6.067, 10.461], [1.456, 2.268, 11.892], [7.562, 1.01, 18.941], [2.15, 5.954, 10.177], [9.398, 7.592, 14.697], [5.69, 1.344, 12.16], [4.399, 2.02, 7.995], [7.486, 9.611, 5.941], [4.542, 1.122, 9.42], [2.957, 3.527, 10.153], [2.955, 1.056, 9.998], [8.868, 9.909, 13.506], [7.993, 0.663, 5.8], [10.472, 0.589, 6.184], [8.596, 8.468, 5.527], [8.438, 8.332, 13.655], [7.238, 6.175, 10.386], [9.773, 7.464, 6.083], [3.448, 8.718, 5.039], [9.188, 4.302, 8.212], [1.883, 2.321, 10.33], [3.411, 1.947, 6.698], [8.6, 7.072, 10.704], [0.634, 7.739, 5.193], [8.964, 0.677, 12.462], [2.069, 1.305, 7.356], [3.079, 7.527, 13.593], [0.223, 5.896, 18.075], [9.045, 7.734, 19.159], [0.848, 6.671, 10.78], [8.532, 3.112, 10.422], [2.666, 6.396, 5.991], [0.243, 10.16, 8.58], [8.748, 8.348, 9.695], [7.361, 1.372, 12.506], [9.793, 1.843, 13.424], [9.349, 5.873, 6.01], [8.504, 7.62, 12.188], [2.744, 8.088, 15.088], [0.826, 8.134, 10.049], [8.902, 1.745, 8.078], [5.416, 10.195, 9.401], [9.834, 4.478, 6.724], [4.829, 5.336, 10.176], [0.806, 2.583, 13.37], [0.55, 2.631, 9.443], [1.863, 9.152, 6.879], [10.144, 7.732, 7.66], [6.03, 9.548, 5.168], [9.42, 3.087, 5.918], [0.948, 4.583, 6.873], [9.185, 1.55, 6.478], [3.348, 5.159, 8.056], [5.69, 6.747, 10.168], [7.209, 9.273, 7.504], [2.166, 7.961, 5.764], [5.16, 2.614, 12.999], [10.199, 8.683, 8.994], [4.915, 0.011, 12.439], [1.078, 0.036, 7.24], [4.611, 9.432, 7.348], [5.838, 8.989, 8.302], [5.655, 7.423, 8.691], [2.454, 3.931, 19.588], [7.522, 0.942, 16.116], [1.056, 4.284, 23.807], [0.548, 4.146, 13.702], [5.256, 7.835, 20.055], [3.495, 0.774, 23.857], [8.969, 1.406, 17.433], [8.298, 6.389, 18.527], [1.091, 2.537, 21.85], [2.887, 5.984, 18.244], [1.055, 0.783, 23.803], [6.308, 7.778, 23.808], [1.903, 9.22, 17.659], [4.933, 4.278, 22.334], [-0.316, 4.28, 22.331], [7.601, 6.027, 23.431], [-0.076, 4.325, 20.188], [6.418, 2.558, 19.804], [4.146, 0.906, 15.629], [1.441, 5.975, 19.643], [5.434, 9.868, 17.944], [3.498, 4.276, 23.858], [4.932, 0.776, 22.334], [8.745, 0.779, 23.859], [4.141, 8.128, 15.864], [1.093, 9.528, 21.849], [-0.174, 0.399, 16.489], [8.748, 4.278, 23.857], [1.658, 6.918, 15.569], [-0.238, 7.524, 20.221], [9.064, 2.531, 22.041], [-0.061, 2.645, 18.229], [-0.066, 0.701, 20.244], [7.599, 9.526, 23.433], [9.069, 9.532, 22.044], [3.816, 2.526, 22.044], [6.314, 9.713, 19.708], [2.148, 0.858, 18.991], [6.343, 6.029, 21.848], [9.067, 6.029, 22.038], [9.736, 8.92, 18.287], [3.931, 4.282, 18.25], [5.44, 5.803, 18.064], [9.388, 4.469, 18.392], [7.598, 2.528, 23.434], [3.817, 9.525, 22.041], [6.344, 9.523, 21.85], [6.307, 4.28, 23.804], [1.057, 7.777, 23.801], [3.94, 2.922, 14.748], [1.094, 6.025, 21.845], [1.754, 5.747, 13.904], [7.678, 4.142, 19.492], [3.818, 6.026, 22.041], [-0.318, 0.782, 22.334], [5.312, 0.831, 20.32], [5.252, 2.549, 18.212], [5.207, 4.319, 20.185], [1.096, 9.548, 19.489], [1.142, 2.372, 19.788], [8.749, 7.776, 23.854], [7.732, 8.284, 19.889], [-0.316, 7.778, 22.329], [4.936, 7.776, 22.334], [2.348, 6.026, 23.43], [2.347, 2.528, 23.432], [3.497, 7.776, 23.858], [6.489, 6.013, 19.673], [2.349, 9.525, 23.432], [6.341, 2.527, 21.851], [6.304, 0.777, 23.804], [5.674, 1.15, 16.812], [3.845, 7.968, 18.136], [0.082, 8.594, 16.204], [8.617, 3.368, 16.759], [6.816, 3.97, 11.347], [2.057, 0.82, 16.53], [1.669, 9.826, 12.136], [0.996, 6.705, 12.355], [1.88, 9.465, 15.039], [5.477, 1.902, 10.572], [1.923, 2.013, 14.424], [7.436, 4.463, 13.27], [5.77, 2.943, 15.613], [3.352, 4.657, 13.976], [6.828, 6.031, 15.682], [2.229, 7.913, 19.856], [7.78, 2.862, 14.606], [3.2, 3.359, 16.642], [5.048, 8.56, 13.298]]}, "run_times": ["melt and quench of 2 cells with the learned potential PET-MAD, 64 runs (162 atoms): 2,958 to 5,435 s each on 4 vCPUs (AMD EPYC, Intel Xeon).", "r²SCAN relaxation in VASP, 127 runs (162 atoms): 1,085 to 6,194 s each on 16 vCPUs (AMD EPYC, Intel Xeon).", "HSE06 single point in VASP, 4 runs (162 atoms): 1,265 to 1,934 s each on 16 vCPUs (AMD EPYC, Intel Xeon)."]}